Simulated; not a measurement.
{"material": "amorphous Sb₃₈Ge₂₀Te₂₃Se₁₉", "family": "infrared chalcogenide glasses", "design": {"base": "Sb", "second": "Se", "second_percent": 19, "third": "Ge", "third_percent": 20, "fourth": "Te", "fourth_percent": 23}, "nominal_atomic_percent": {"Ge": 20.0, "Sb": 38.0, "Se": 19.0, "Te": 23.0}, "method": "One cell of this glass, which learned potentials quenched from the melt and DFT then relaxed. One cell's values scatter about the glass's. The melts were cooled under a load, which was chosen to bring six trial glasses near their measured densities. So fast a quench leaves more disorder than a real glass has, and the composition may really crystallise or unmix. The cells were relaxed in r²SCAN+rVV10 at one k-point, without spin, first by VASP and then more tightly by our DFT code, which moved this cell's atoms by up to 0.77 Å. The density, the neighbours, the spectrum and HSE06's levels are our DFT code's, of the cells as it left them. The moduli, the formation energy and any dielectric constant are VASP's, of the cells as VASP had left them. A cell counts as relaxed if no force is over 0.15 eV/Å. A learned potential proposes how the ions follow a strain or a field, and directions in which it slides are pinned. That can leave one cell's modulus a fifth too high. The moduli are Voigt's averages, an upper bound. Neighbours are counted within 0.4 Å of the sum of their covalent radii but not across four-membered rings, and their means are over the atoms. The mean bond length averages each kind of bond's median. The formation energy is from the elements' crystals and molecules, whose runs had their own cutoff and k-meshes, with no correction. The electrons' responses are plain r²SCAN's. The spectrum is our DFT code's, of independent electrons on a 2×2×2 mesh, with the empty bands raised by HSE06's shift. Tauc's line is fitted where α is 100,000 to 400,000 per cm. The index is at 1550 nm, from that spectrum alone. The index leaves out the defects' absorption, below the Tauc gap or under 0.25 eV in r²SCAN. A nearly gapless cell's index can be a fifth from the others'. In plain r²SCAN this cell's gap is 0.59 eV at Γ, but 0.45 eV on the spectrum's mesh, so a gap at Γ overstates its band gap.", "check_against_measurements": {"summary": "Against measurements on chalcogenide films and glasses, this method's mean error, and its root-mean-square error in a change, were: density 3% low and 4% (32 cases, and 1 with no value); Young's modulus 14% low and 20% (32 cases); index 7% high and 11% (18 cases); dielectric constant κ 4% high and 24% (8 cases, and 2 with no value); Tauc gap 22% low and 29% (27 cases). Over amorphous materials of all sorts, they were 1% high and 2% for 50 bond lengths, and 1% high and 13% for 53 coordination numbers. Between like materials the Tauc gap did no better than predicting no change. There were too few cases to judge dielectric constant κ. No formation energy or thermal conductivity was compared. The check didn't have our DFT code's relaxation, spectra and levels, so the errors with those are untested.", "properties": {"density": {"bar": "met", "least_change_taken_as_resolved": "10%"}, "Young's modulus": {"bar": "missed, with an error in a change of 20%, against a bar of 13% and 44% for predicting no change", "least_change_taken_as_resolved": "22%"}, "refractive index": {"bar": "missed, with an error in a change of 11%, against a bar of 3.5% and 22% for predicting no change", "least_change_taken_as_resolved": "13%"}, "mean bond length": {"bar": "missed, with an error in a change of 2.7% among films, against a bar of 2% and 22% for predicting no change", "least_change_taken_as_resolved": "4%"}, "mean coordination number": {"bar": "missed, with an error in a change of 13% (15% among films), against a bar of 10% and 69% for predicting no change", "least_change_taken_as_resolved": "17%"}}, "failed": {"Tauc gap, between like materials": "an error in a change of 29%, against a bar of 9% and 24% for predicting no change"}}, "atoms_in_the_cell": {"Ge": 20, "Sb": 38, "Se": 19, "Te": 23}, "density_g_per_cm3": 5.599, "youngs_modulus_gpa": null, "mean_coordination": 2.92, "mean_bond_length_angstrom": 2.713, "formation_energy_ev_per_atom": -0.005, "static_dielectric_constant": null, "refractive_index": 4.656, "tauc_gap_ev": 0.625, "bulk_modulus_gpa": null, "shear_modulus_gpa": null, "electronic_dielectric_constant": null, "hse06_gap_between_levels_at_gamma_ev": 0.804, "failures": [], "structure_from_the_learned_potential": {"cubic_cell_side_angstrom": 14.515, "positions_angstrom": {"Ge": [[0.448, 2.631, 3.408], [11.888, 6.582, 11.257], [3.381, 4.769, 1.052], [1.794, 12.796, 5.468], [4.77, 1.954, 4.602], [7.746, 11.458, 12.324], [7.613, 7.347, 4.517], [5.77, 4.156, 4.084], [0.885, 9.366, 7.472], [4.15, 10.9, 7.892], [0.433, 8.466, 9.728], [11.154, 13.436, 9.273], [2.617, 7.058, 12.4], [2.29, 2.256, 5.197], [6.971, 13.1, 10.494], [11.524, 3.173, 14.179], [9.668, 4.322, 9.046], [5.92, 2.525, 10.586], [5.797, 1.209, 0.874], [0.127, 5.513, 5.652]], "Sb": [[13.567, 0.7, 2.068], [2.372, 0.875, 13.426], [4.29, 3.457, 12.521], [10.717, 12.183, 5.594], [3.726, 10.195, 0.537], [7.599, 3.043, 0.159], [6.532, 9.422, 0.798], [7.053, 10.829, 5.741], [0.659, 4.832, 1.832], [8.144, 7.984, 10.962], [0.528, 13.346, 0.09], [9.828, 1.107, 14.397], [9.902, 9.587, 1.775], [10.972, 6.45, 4.758], [13.338, 0.721, 6.441], [6.655, 0.467, 3.285], [8.787, 6.17, 13.218], [4.992, 13.888, 13.632], [6.668, 5.519, 6.217], [13.724, 1.621, 11.215], [4.202, 1.344, 8.873], [9.567, 0.976, 8.647], [12.879, 6.561, 0.446], [6.599, 6.516, 0.584], [12.846, 7.102, 6.915], [4.272, 7.238, 8.83], [13.842, 10.641, 1.413], [7.719, 13.362, 7.938], [12.422, 8.333, 2.675], [14.49, 12.288, 10.411], [2.867, 9.076, 10.649], [2.193, 13.104, 2.502], [9.982, 10.185, 11.579], [0.885, 5.016, 12.159], [8.031, 3.106, 3.017], [10.559, 8.319, 13.791], [14.109, 5.932, 9.743], [0.066, 9.208, 13.456]], "Se": [[2.087, 7.844, 0.118], [0.827, 6.681, 3.688], [13.038, 12.977, 7.866], [4.849, 12.236, 5.918], [9.495, 8.44, 5.568], [11.102, 4.889, 1.26], [13.642, 9.347, 5.867], [8.562, 6.517, 2.506], [4.628, 12.651, 1.439], [1.443, 0.211, 10.811], [6.087, 9.732, 12.55], [2.596, 3.828, 10.595], [13.15, 9.852, 10.451], [1.546, 11.669, 7.832], [8.601, 12.161, 4.06], [10.16, 6.838, 9.419], [4.201, 5.688, 3.213], [1.701, 0.46, 6.756], [13.797, 2.448, 14.477]], "Te": [[13.01, 3.582, 4.893], [7.999, 12.709, 0.039], [9.762, 11.296, 8.364], [10.334, 0.512, 5.909], [6.473, 8.959, 8.459], [2.263, 10.281, 2.982], [7.718, 0.886, 11.57], [3.382, 2.085, 1.641], [7.097, 4.682, 9.745], [5.103, 6.256, 12.286], [12.16, 13.632, 11.769], [4.399, 13.195, 10.012], [3.102, 8.419, 6.455], [11.341, 11.761, 0.612], [6.184, 1.609, 6.917], [13.835, 12.851, 4.176], [9.23, 4.331, 6.22], [12.917, 2.477, 8.656], [1.692, 11.461, 12.666], [5.802, 9.081, 3.869], [11.328, 3.898, 11.665], [2.171, 4.323, 6.834], [10.703, 1.054, 2.544]]}}, "structure_relaxed_by_dft": {"cubic_cell_side_angstrom": 14.61, "positions_angstrom": {"Ge": [[0.682, 2.779, 3.38], [12.004, 6.659, 11.375], [3.656, 4.719, 1.222], [1.074, 12.994, 5.329], [4.817, 1.603, 4.69], [7.709, 11.55, 12.121], [7.758, 7.345, 4.458], [5.896, 3.895, 4.169], [0.758, 9.538, 7.413], [4.078, 10.686, 7.832], [0.384, 8.623, 9.708], [10.991, 13.443, 9.219], [2.634, 7.321, 12.473], [2.393, 2.379, 5.194], [6.747, 13.258, 10.445], [11.855, 3.223, 14.344], [9.641, 4.319, 9.224], [5.806, 2.602, 10.683], [6.315, 1.119, 0.834], [0.118, 5.539, 5.641]], "Sb": [[13.862, 0.916, 2.034], [2.714, 0.707, 14.025], [4.305, 3.627, 12.71], [10.614, 12.485, 5.646], [3.851, 10.468, 0.581], [7.771, 3.186, 0.01], [6.597, 9.526, 0.632], [7.094, 10.81, 5.74], [0.901, 4.905, 1.772], [8.161, 7.837, 11.025], [1.119, 13.568, 1.081], [9.993, 1.283, 14.249], [10.251, 9.852, 1.75], [11.112, 6.487, 4.736], [13.179, 0.891, 6.482], [7.474, 0.582, 3.186], [8.874, 6.317, 13.387], [5.302, 13.761, 13.929], [6.863, 5.481, 6.157], [13.502, 1.351, 11.199], [4.001, 1.395, 9.03], [9.433, 0.929, 8.628], [12.888, 6.759, 0.262], [6.652, 6.649, 0.587], [12.91, 7.117, 6.914], [4.071, 7.246, 8.897], [14.252, 10.762, 1.886], [7.574, 13.45, 7.903], [12.592, 8.38, 2.656], [14.389, 12.236, 10.415], [2.808, 9.267, 10.642], [3.039, 13.188, 3.309], [9.893, 10.171, 11.421], [0.864, 5.308, 12.303], [8.209, 3.371, 2.869], [10.678, 8.449, 13.88], [14.245, 6.057, 9.822], [0.043, 9.523, 13.931]], "Se": [[2.214, 8.068, 0.118], [0.965, 6.685, 3.723], [12.873, 13.137, 7.812], [4.886, 12.172, 6.01], [9.6, 8.441, 5.567], [11.423, 4.917, 1.329], [13.57, 9.409, 5.876], [8.729, 6.765, 2.373], [5.229, 12.596, 1.689], [1.066, 0.149, 10.756], [6.059, 9.825, 12.59], [2.459, 3.808, 10.91], [13.086, 9.791, 10.478], [1.389, 11.882, 7.522], [8.551, 12.116, 3.997], [10.21, 6.818, 9.538], [4.287, 5.511, 3.465], [1.438, 0.504, 6.565], [14.149, 2.427, 14.447]], "Te": [[13.161, 3.635, 4.731], [8.369, 12.789, 14.265], [9.647, 11.25, 8.634], [10.154, 0.734, 5.838], [6.246, 9.008, 8.437], [2.63, 10.361, 3.168], [7.543, 0.875, 11.615], [3.871, 1.971, 1.71], [7.0, 4.693, 9.698], [5.062, 6.369, 12.352], [11.954, 13.367, 11.68], [4.153, 13.457, 10.222], [2.982, 8.423, 6.483], [11.983, 11.691, 0.37], [6.098, 1.471, 7.158], [13.208, 12.887, 4.185], [9.46, 4.405, 6.389], [12.733, 2.537, 8.713], [1.326, 11.732, 12.762], [5.871, 9.016, 3.923], [11.436, 3.969, 11.857], [2.003, 4.273, 6.962], [10.153, 0.203, 2.211]]}}, "structure_as_vasp_had_left_it": {"cubic_cell_side_angstrom": 14.608, "positions_angstrom": {"Ge": [[0.654, 2.681, 3.304], [12.021, 6.713, 11.347], [3.577, 4.768, 1.146], [1.07, 12.92, 5.313], [4.834, 1.955, 4.726], [7.737, 11.601, 12.223], [7.767, 7.355, 4.462], [5.942, 4.108, 4.076], [0.828, 9.504, 7.369], [4.174, 10.719, 7.74], [0.464, 8.612, 9.66], [11.026, 13.459, 9.313], [2.648, 7.29, 12.44], [2.337, 2.302, 5.168], [6.778, 13.263, 10.485], [11.717, 3.211, 14.302], [9.719, 4.392, 9.183], [5.839, 2.631, 10.667], [6.12, 1.126, 0.941], [0.15, 5.492, 5.637]], "Sb": [[13.72, 0.787, 2.06], [2.542, 0.824, 13.877], [4.311, 3.604, 12.701], [10.625, 12.521, 5.664], [3.854, 10.349, 0.501], [7.736, 3.12, 0.207], [6.65, 9.494, 0.68], [7.203, 10.909, 5.624], [0.846, 4.888, 1.766], [8.156, 7.903, 11.06], [1.008, 13.525, 0.9], [9.937, 1.195, 14.266], [10.219, 9.716, 1.845], [11.142, 6.464, 4.685], [13.214, 0.867, 6.544], [6.775, 0.402, 3.46], [8.86, 6.264, 13.348], [5.16, 13.877, 13.838], [6.797, 5.569, 6.191], [13.5, 1.353, 11.393], [4.044, 1.426, 8.993], [9.469, 0.959, 8.699], [12.893, 6.687, 0.27], [6.655, 6.59, 0.592], [12.936, 7.089, 6.897], [4.181, 7.268, 8.817], [14.195, 10.778, 1.804], [7.654, 13.427, 7.954], [12.647, 8.326, 2.671], [14.452, 12.255, 10.444], [2.885, 9.256, 10.614], [2.918, 13.168, 3.128], [9.941, 10.204, 11.545], [0.889, 5.272, 12.26], [8.247, 2.942, 3.055], [10.659, 8.381, 13.925], [14.259, 6.063, 9.784], [0.038, 9.453, 13.876]], "Se": [[2.151, 7.983, 0.103], [0.938, 6.667, 3.702], [12.876, 13.108, 7.866], [4.949, 12.205, 5.886], [9.653, 8.468, 5.482], [11.379, 4.884, 1.338], [13.622, 9.374, 5.848], [8.676, 6.494, 2.453], [5.073, 12.584, 1.54], [1.188, 0.232, 11.168], [6.101, 9.847, 12.6], [2.528, 3.85, 10.837], [13.182, 9.87, 10.382], [1.41, 11.853, 7.531], [8.645, 12.272, 3.884], [10.218, 6.912, 9.527], [4.294, 5.665, 3.347], [1.487, 0.431, 6.569], [13.994, 2.361, 14.467]], "Te": [[13.19, 3.577, 4.745], [8.228, 12.863, 14.408], [9.664, 11.267, 8.735], [10.182, 0.766, 5.897], [6.348, 9.059, 8.345], [2.572, 10.332, 3.078], [7.54, 0.897, 11.652], [3.711, 2.065, 1.71], [7.075, 4.72, 9.732], [5.088, 6.369, 12.362], [12.012, 13.314, 11.78], [4.182, 13.453, 10.152], [3.056, 8.427, 6.409], [11.802, 11.664, 0.456], [6.135, 1.514, 7.121], [13.157, 12.847, 4.19], [9.397, 4.459, 6.373], [12.869, 2.502, 8.8], [1.432, 11.625, 12.744], [5.954, 9.087, 3.837], [11.499, 4.023, 11.804], [2.103, 4.254, 6.907], [10.365, 0.538, 2.295]]}}, "notes_on_the_results": {"why_null": "Values of youngs_modulus_gpa, bulk_modulus_gpa, shear_modulus_gpa, electronic_dielectric_constant and static_dielectric_constant that aren't known to be sound are left out."}, "run_times": ["melt and quench on a learned NEP in LAMMPS, and an anneal on PET-MAD-S 1.6, 6 runs (100 atoms): 840 to 1,222 s each on 4 vCPUs (AMD EPYC, Intel Xeon).", "r²SCAN+rVV10 relaxation in our DFT code, 6 runs (100 atoms): 94 to 152 s each on 8 vCPUs (AMD EPYC).", "r²SCAN optical spectrum and HSE06 levels in our DFT code, 6 runs (100 atoms): 119 to 159 s each on 16 vCPUs (AMD EPYC)."]}